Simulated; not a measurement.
{"formula": "Ba2SiO4", "space_group": "Pnma", "property": "relaxed structure and ground state", "method": {"name": "SCAN", "program": "VASP 6.6.1", "in_general": "The crystal is relaxed with density functional theory in VASP, a plane-wave PAW code, using SCAN, a meta-GGA functional, with spin. DFT starts from a learned potential's guess (PET-MAD or PET-OMat) where that lies near the starting structure, and from the starting structure too where the guess goes far. A few collinear magnetic orders are tried wherever a moment survives, and the relaxation keeps the starting symmetry unless such an order lowers it. All this is at 0 K, for perfectly ordered crystals, without zero-point energy, spin–orbit coupling, a Hubbard U or long-range dispersion forces. VASP gives the energies, forces and stresses, and our own optimiser moves the atoms and the cell, with the stress corrected for the finite cutoff."}, "structure": {"cell": {"a": 7.514, "b": 5.789, "c": 10.263}, "sites": [["Ba", "4c", 0.0091, 0.25, 0.1952], ["Ba", "4c", 0.339, 0.25, 0.9158], ["Si", "4c", 0.2734, 0.25, 0.5785], ["O", "4c", 0.1967, 0.25, 0.4282], ["O", "4c", 0.4897, 0.25, 0.5842], ["O", "8d", 0.1934, 0.0186, 0.6481]], "relaxed_in": "SCAN", "starting_structure": "a calculated one from the Materials Project", "before_relaxation": {"space_group": "Pnma", "cell": {"a": 7.559, "b": 5.828, "c": 10.284}, "sites": [["Ba", "4c", 0.0081, 0.25, 0.1937], ["Ba", "4c", 0.3398, 0.25, 0.9149], ["Si", "4c", 0.2717, 0.25, 0.5801], ["O", "4c", 0.1927, 0.25, 0.4303], ["O", "4c", 0.4873, 0.25, 0.5839], ["O", "8d", 0.1935, 0.0198, 0.6509]]}}, "values": {"volume_Å3_per_atom": 15.94, "density_g_per_cm3": 5.46, "formation_energy_eV_per_atom": -3.29, "band_gap_eV": 5.41, "least_direct_gap_eV": 5.41, "magnetic_order": "none"}, "notes_on_the_results": {"notes": ["Relaxed Ba₂SiO₄: space group Pnma, 28 atoms in the primitive cell, 15.94 Å³ per atom, 5.46 g/cm³", "Neighbours: Ba1 has 9 O at 2.67 to 3.11 Å. Ba2 has 10 O at 2.62 to 3.25 Å [1 more O at 3.59 Å]. Si has 4 O (3 at 1.63 and 1 at 1.65 Å) [SiO₄ tetrahedron, angles 106 to 113°]. O1 has 1 Si at 1.65 Å and 5 Ba at 2.67 to 3.13 Å. O2 has 1 Si at 1.63 Å and 4 Ba (1 at 2.62, 1 at 2.87 and 2 at 3.11 Å). O3 has 1 Si at 1.63 Å and 5 Ba at 2.71 to 3.25 Å. The shortest Ba–Si distance is 3.26 Å and Ba–Ba 3.79 Å.", "Formation energy: −3.290 eV per atom, from bcc Ba (space group Im-3m), Si (space group Fd-3m) and O₂ molecules.", "Magnetism: no moments survive from a start with parallel spins.", "Band gap (SCAN): 5.41 eV, direct, at Γ."]}, "run_times": {"this_calculation": ["VASP, SCAN single point (28 atoms, 12 k-points, spin-polarised, light settings): 11 min on 4 vCPUs (Intel Xeon).", "VASP, SCAN single point (28 atoms, 48 k-points): 3.0 min on 16 vCPUs (Intel Xeon).", "The learned potential PET-OMat, finite-difference Hessian to precondition DFT's relaxation (28 atoms): 13 s on 4 vCPUs (Intel Xeon).", "VASP, SCAN relaxation (28 atoms, 12 k-points, 7 steps): 12 min on 16 vCPUs (AMD EPYC).", "VASP, SCAN single point with band energies (28 atoms, 24 k-points, bands at 81 k-points): 12 min on 16 vCPUs (Intel Xeon).", "Together these used 8.1 vCPU-hours."]}}